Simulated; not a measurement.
{"formula": "Mg3MoO6", "space_group": "R-3", "property": "refractive index and optical absorption", "method": {"name": "r²SCAN by independent particles, moved to HSE06's gap, without excitons, local fields, phonons or spin–orbit coupling", "program": "dft", "known_error": "In our tests on 54 crystals with direct gaps over 1.2 eV, it missed the refractive index measured below the gap by 3% on average, while Abbe numbers were about a quarter too high, and absorption near the edge was often only half the measured."}, "notes": ["The onsets share the error of HSE06's gap. In our tests on 25 oxides of early transition metals to which it gave 2 to 4 eV, HSE06 missed the measured gap, mostly an edge of absorption, by 0.4 eV on average, and was usually too wide.", "Coordinates of k are in the reciprocal axes of the conventional cell.", "The remaining notes are on the crystal's structure and ground state.", "The gap in r²SCAN is typically 20 to 30% too narrow, by our tests."], "caution": "The crystal's structure or ground state is in some doubt; see the notes after the results.", "structure": {"cell": {"a": 8.607, "c": 10.115}, "sites": [["Mg", "18f", 0.0429, 0.2701, 0.2063], ["Mo", "3a", 0, 0, 0], ["Mo", "3b", 0, 0, 0.5], ["O", "18f", 0.0214, 0.1865, 0.8861], ["O", "18f", 0.0241, 0.1975, 0.3971]], "relaxed_in": "r²SCAN", "starting_structure": "a calculated one from the Alexandria database"}, "values": {"refractive_index_at_long_wavelengths": 2.12, "electronic_permittivity": 4.49, "refractive_index_at_589_nm": 2.22, "refractive_index_at_589_nm_by_polarisation": {"across c": 2.23, "along c": 2.19}, "birefringence_at_long_wavelengths": 0.025, "birefringence_at_589_nm": 0.032, "abbe_number": 15, "onset_of_direct_absorption_at_1_per_μm_eV": 3.94, "onset_above_band_gap_eV": 0.12, "onset_of_direct_absorption_at_10_per_μm_eV": 4.12, "direct_absorption_at_589_nm_per_μm": 0, "efficiency_of_an_ideal_solar_cell_0.5_μm_thick_by_direct_absorption_percent": 0.0}, "ground_state": {"method": "r²SCAN", "program": "dft", "energy_above_hull_meV_per_atom": 61, "magnetic_order": "none"}, "notes_on_the_results": {"notes": ["Every transition is moved up by 1.02 eV, which makes the least direct gap 3.94 eV, as in HSE06. The band gap in HSE06 is 3.82 eV, and without phonons nothing is absorbed between the two.", "The transition across r²SCAN's least direct gap, at a point near k = (0, 0, 1.1), is forbidden or nearly so: its Kane energy 2|p|²/m is under 0.01 eV. The first transition at that point whose mean Kane energy is 1 eV or more lies 1.27 eV higher.", "Up to 11 eV, the mean ε₂, smoothed, has peaks of 9.0 at 4.7 eV and 5.1 at 9.5 eV.", "The remaining notes are on the crystal's structure and ground state.", "Another structure of this formula, one from Alexandria in space group R3, lies 17 meV per atom below the crystal."]}, "run_times": {"this_property": ["HSE06 single point with band energies (20 atoms, 54 k-points, bands at 4 k-points): 30 s on 16 vCPUs (AMD EPYC).", "r²SCAN single point with independent-particle optics, 2 runs (20 atoms, 81 k-points): 13 s (1 k-point for the optics, 40 empty bands) and 2.5 min (62 empty bands) on 4 vCPUs (AMD EPYC).", "Together these used 19 vCPU-minutes."]}}